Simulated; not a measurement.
{"formula": "La2Co2Cu", "space_group": "Immm", "property": "relaxed structure and formation energy", "method": {"name": "r²SCAN", "program": "dft", "known_error": "On magnetic metals in our tests, it missed measured formation enthalpies by 0.08 eV per atom and volumes by 2% on average. Its competing phases and elements may have used any of our builds. Put on one zero, their energies agreed within 0.13 meV per atom in nine of ten, but about one magnetic run in fifty ended in another state."}, "notes": ["The hull is built from a list of measured and predicted phases of these elements, in the same method. Most of those were relaxed by a learned potential and then loosely by DFT, which in a few left the potential's cell as it was.", "In our tests the cohesive energies of 22 transition metals missed by 0.4 eV per atom on average, and a compound carries its elements' errors in proportion.", "The states at the Fermi level are averaged over about 0.1 eV.", "The formation energy is relative to double hcp La, ferromagnetic fcc Co (lower in r²SCAN than its usual form) and fcc Cu.", "Our list of phases has no other structure of this formula, so none was compared.", "r²SCAN puts the magnetic metals Cr, Fe and Co too low in energy beside many of their compounds, so one that has been made can seem unstable, most of all where that element is among its competing phases. In our tests, the formation energies of CoSb, Co₂P, Zr₂Co, HfCo₂, FeGe, FeSi and Cr₃Si lay about 0.1 to 0.2 eV per atom above measured ones, but those of Pt's alloys with Cr or Fe (CrPt₃, FePt, FePt₃ and Fe₃Pt) lay about as far below.", "r²SCAN can give a metal moments that are too large, or that the real one lacks, and can choose the wrong order."], "caution": "Some of these results are doubtful; see the notes after them.", "values": {"formation_energy_eV_per_atom": -0.013, "energy_above_hull_meV_per_atom": 87, "cohesive_energy_eV_per_atom": 4.26, "band_gap_eV": 0.0, "states_at_fermi_level_per_eV_per_atom": 0.58, "unenhanced_sommerfeld_coefficient_mJ_per_K2_per_mol_of_atoms": 1.37, "density_g_per_cm3": 7.63, "volume_Å3_per_atom": 19.99, "magnetic_order": "antiferromagnetic", "kind_of_order_is_decided_in_this_method": true, "net_moment_μB_per_formula_unit": 0.0, "dimensions_of_bonding": 3, "is_polar": false, "nearest_neighbours_Å": {"Co–Co": 2.4, "Co–Cu": 2.58, "La–Cu": 2.96}, "neighbours": {"La": "4 Cu (2 at 2.96 and 2 at 3.64 Å), 6 Co (2 at 3.08 and 4 at 3.10 Å) and 5 La (1 at 3.46 and 4 at 3.49 Å)", "Co": "2 Co at 2.40 Å, 2 Cu at 2.58 Å and 6 La (2 at 3.08 and 4 at 3.10 Å)", "Cu": "4 Co at 2.58 Å and 8 La (4 at 2.96 and 4 at 3.64 Å) [distorted icosahedron]"}, "lowest_mixture_of_other_formulas": [{"formula": "LaCo", "space_group": "P6_3/mmc", "share_of_atoms": 0.5, "formation_energy_eV_per_atom": -0.07, "structure_is_from": "our own calculations"}, {"formula": "LaCu2", "space_group": "P6/mmm", "share_of_atoms": 0.3, "formation_energy_eV_per_atom": -0.195, "structure_is_from": "the Materials Project"}, {"formula": "LaCo3", "space_group": "R-3m", "share_of_atoms": 0.2, "formation_energy_eV_per_atom": -0.036, "structure_is_from": "Alexandria"}], "energy_above_that_mixture_meV_per_atom": 87}, "structure": {"cell": {"a": 4.557, "b": 4.802, "c": 9.137}, "sites": [["La", "4i", 0, 0, 0.3106], ["Co", "4g", 0, 0.2503, 0], ["Cu", "2b", 0, 0.5, 0.5]], "relaxed_in": "r²SCAN", "before_relaxation": {"source": "a guess, made by putting other elements into a known structure and scaling its cell", "space_group": "Immm", "cell": {"a": 4.281, "b": 5.496, "c": 8.387}, "sites": [["La", "4i", 0, 0, 0.2928], ["Co", "4g", 0, 0.2803, 0], ["Cu", "2b", 0, 0.5, 0.5]]}}, "notes_on_the_results": {"notes": ["DFT reaches this structure both by itself and after a learned potential has taken the relaxation's first steps. No distortion of lower symmetry was looked for, except any that an order of spins or orbitals brings, so the crystal may be unstable against one.", "The crystal's relaxation moved far from the starting structure."]}, "run_times": {"relaxation_and_ground_state": ["The learned potential PET-OMat, first guess at the structure, which DFT may not use (5 atoms): 8 s on 4 vCPUs (Intel Xeon).", "r²SCAN single point, 21 runs: from 7 s (5 atoms, 432 k-points, light settings) to 48 s (10 atoms, 216 k-points, spin-polarised, light settings) on 4 vCPUs (AMD EPYC), summing to 6.8 min.", "r²SCAN single point, 25 runs (spin-polarised): from 12 s to 54 s (both of those: 10 atoms, 288 k-points, light settings) on 16 vCPUs (AMD EPYC), summing to 10 min.", "r²SCAN relaxation, 13 runs: from 12 s (5 atoms, 576 k-points, 5 steps) to 55 s (10 atoms, 240 k-points, spin-polarised, 13 steps) on 16 vCPUs (AMD EPYC), summing to 5.9 min.", "r²SCAN relaxation, 2 runs (5 atoms, spin-polarised): 9 s (144 k-points, 2 steps) and 26 s (160 k-points, 9 steps) on 4 vCPUs (AMD EPYC).", "r²SCAN single point, 4 runs (10 atoms, spin-polarised, light settings): from 28 s (288 k-points) to 63 s (216 k-points) on 16 vCPUs (AMD EPYC), summing to 3.2 min.", "r²SCAN single point, 2 runs (5 atoms, spin-polarised, light settings): 56 s (576 k-points) and 76 s (432 k-points) on 4 vCPUs (AMD EPYC).", "r²SCAN relaxation, with its SCF unconverged (10 atoms, 192 k-points, spin-polarised): 1.9 min on 16 vCPUs (AMD EPYC).", "r²SCAN relaxation (10 atoms, 192 k-points, spin-polarised, 5 steps): 9.0 min on 16 vCPUs (AMD EPYC).", "r²SCAN single point with band energies (10 atoms, 480 k-points, bands at 203 k-points, spin-polarised): 36 s on 16 vCPUs (AMD EPYC).", "Together these used 8.9 vCPU-hours."]}}